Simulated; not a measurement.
{"formula": "CdMnGa4S8", "space_group": "P-4", "property": "refractive index and optical absorption", "method": {"name": "r²SCAN by independent particles, moved to HSE06's gap, without excitons, local fields, phonons or spin–orbit coupling", "program": "dft", "known_error": "We have no test on magnets, and in our tests on 54 other crystals with direct gaps over 1.2 eV, it missed the refractive index measured below the gap by 3% on average."}, "notes": ["In a magnet one shift for all transitions is crude, and those within an ion's own shell, which colour many such crystals, are missing.", "The onsets share the error of HSE06's gap. In our tests on eight chalcogenides of divalent manganese, HSE06 missed the measured gap by 0.3 eV on average, and was about 1 eV too narrow in the one oxide.", "The remaining notes are on the crystal's structure and ground state.", "r²SCAN can choose the wrong magnetic order, or give one to a crystal that really has none."], "caution": "Some of these results are doubtful; see the notes after them.", "structure": {"cell": {"a": 5.527, "c": 10.248}, "sites": [["Cd", "1a", 0, 0, 0], ["Mn", "1d", 0.5, 0.5, 0.5], ["Ga", "1b", 0, 0, 0.5], ["Ga", "1c", 0.5, 0.5, 0], ["Ga", "2g", 0, 0.5, 0.2524], ["S", "4h", 0.2359, 0.2412, 0.3707], ["S", "4h", 0.2695, 0.2684, 0.863]], "relaxed_in": "r²SCAN", "starting_structure": "a calculated one, made by putting other elements into a structure from the Materials Project or the Crystallography Open Database and relaxing it with the learned potential PET-OMat"}, "values": {"refractive_index_at_long_wavelengths": 2.28, "electronic_permittivity": 5.22, "refractive_index_at_589_nm": 2.38, "refractive_index_at_589_nm_by_polarisation": {"across c": 2.39, "along c": 2.37}, "birefringence_at_long_wavelengths": 0.016, "birefringence_at_589_nm": 0.017, "abbe_number": 18, "onset_of_direct_absorption_at_1_per_μm_eV": 3.53, "onset_above_band_gap_eV": 0.17, "onset_of_direct_absorption_at_10_per_μm_eV": 4.19, "direct_absorption_at_589_nm_per_μm": 0, "efficiency_of_an_ideal_solar_cell_0.5_μm_thick_by_direct_absorption_percent": 1.3}, "ground_state": {"method": "r²SCAN", "program": "dft", "energy_above_hull_meV_per_atom": 1, "magnetic_order": "antiferromagnetic"}, "notes_on_the_results": {"notes": ["Every transition is moved up by 0.83 eV, which makes the least direct gap 3.36 eV, as in HSE06. That is also its band gap.", "The transition across r²SCAN's least direct gap is weak: its Kane energy 2|p|²/m is 0.86 eV, as a mean over polarisations (0.00 across c and 2.6 along c). The first transition at that point whose mean Kane energy is 1 eV or more lies 0.16 eV higher.", "Some polarisation reaches 1 per μm at 3.39 eV, and at 3.60 eV all of them do, a spread of 0.21 eV. By axis, it is first reached at 3.56 eV across c and 3.39 eV along c.", "Up to 10 eV, the mean ε₂, smoothed by 0.1 eV, has a peak of 8.7 at 6.9 eV.", "The order of its spins splits polarisations that the given structure makes alike, so the spread of the onsets is unsure, and the birefringence may owe something to that order.", "The remaining notes are on the crystal's structure and ground state.", "Without a U, the gap in r²SCAN of a compound with moments on an open d shell can be several times too narrow."]}, "run_times": {"this_property": ["HSE06 single point with band energies (28 atoms, 10 k-points, bands at 6 k-points, spin-polarised): 3.2 min on 16 vCPUs (Intel Xeon).", "r²SCAN single point with independent-particle optics (28 atoms, 64 k-points, 262 bands, k·p interpolation between the k-points, spin-polarised): 5.0 min on 16 vCPUs (Intel Xeon).", "r²SCAN single point with independent-particle optics (28 atoms, 64 k-points, 1 k-point for the optics, 63 empty bands, spin-polarised): 3.4 min on 16 vCPUs (Intel Xeon).", "Together these used 3.1 vCPU-hours."]}}